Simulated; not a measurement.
{"formula": "AgCuCdSnSe4", "space_group": "I-4", "property": "point defect", "of": {"defect": "N on Se's site"}, "method": {"name": "HSE06 supercell at one k-point, with the atoms held where r²SCAN+rVV10 left them after a search in PBEsol, and corrected for its size", "program": "VASP 6.6.1, with our DFT code for the band gap and the permittivities, our DFT code for the step to the valence-band top, and pydefect 0.10.1 for the correction", "known_error": "Only two deep acceptors' levels were checked, which were 0.06 and 0.13 eV deeper than measured; those tests had no host whose gap r²SCAN closes. Any check of this hybrid's levels against measurement, here or in the notes, used r²SCAN's step from the supercell's highest filled level to the valence-band top. None was repeated with the hybrid's own step, which is used here. That step is calculated in our DFT code, and is taken to be the same in VASP."}, "notes": ["Charges from +1 to −1 were calculated, in a supercell of 48 atoms whose images lie 11.0 Å apart. There, at one mean-value k-point, away from Γ, VASP relaxed ten defect structures with PBEsol, and then, with r²SCAN+rVV10, the best at each charge that the defect held. A relaxation stops, often at its first step in the second functional, once it is predicted to gain under 4 meV more in the first or 8 meV in the second, and that gain is counted. One that runs out of steps may have up to 50 meV left. The size correction (after Kumagai and Oba) uses a static permittivity of 12.7 to 14.7 by axis, from our DFT code's perturbation theory with r²SCAN. That functional gives this crystal next to no gap, so the permittivity is a rough one, from a coarse k-mesh that avoids the points of high symmetry.", "Only the nearest neighbours are listed, so longer bonds may be left out.", "The values leave out spin–orbit coupling.", "The remaining notes are on the crystal's structure and ground state.", "r²SCAN+rVV10 puts Cu's and Ag's filled d levels too high, so such a compound's gap is typically 0.6 to 1.1 eV too narrow, and can close."], "structure": {"cell": {"a": 5.824, "c": 12.162}, "sites": [["Ag", "2a", 0, 0, 0], ["Cu", "2c", 0, 0.5, 0.25], ["Cd", "2b", 0, 0, 0.5], ["Sn", "2d", 0, 0.5, 0.75], ["Se", "8g", 0.2362, 0.2599, 0.1341]], "relaxed_in": "r²SCAN+rVV10", "starting_structure": "a calculated one from the Open Quantum Materials Database"}, "values": {"host_band_gap_eV": 0.61, "stable_charges": [0, -1], "transition_levels": [{"charges": "0/-1", "above_valence_band_eV": 0.15, "below_conduction_band_eV": 0.46}]}, "ground_state": {"method": "r²SCAN+rVV10", "program": "our DFT code", "energy_above_hull_meV_per_atom": 24, "magnetic_order": "none"}, "notes_on_the_results": {"notes": ["VASP then ran HSE06 on two of the defect's structures and on the perfect cell, with the atoms held. Those are the states that were stable in r²SCAN or might become so, and the hybrid hasn't tested any other charge. The valence-band top is the perfect cell's highest level, moved by HSE06's own step from its k-point to the true top, and the gap of 0.6 eV is HSE06's by our DFT code. The step from the perfect cell's highest filled level to the valence-band top is 0.29 eV, by two HSE06 runs in our DFT code on r²SCAN+rVV10's structures: the perfect supercell at its one k-point, and the crystal's own cell on a k-mesh. Having only one k-point shifts that level, usually downwards through the exact exchange, and counting the step from it cancels that error.", "As the Fermi level rises through the gap, the defect's charge goes from 0 to −1. (0/−1) lies 0.15 eV above the valence-band top and 0.46 eV below the conduction-band bottom. No positive state was found to be stable in the gap.", "Counting from the valence-band top, the study from r²SCAN+rVV10's energies, in the same gap, has (0/−1) shallow, about 0.028 eV from the valence-band top by a hydrogen-like model.", "At a charge of −1, it has 1 Cu at 1.93 Å, 1 Sn at 2.03 Å, 1 Cd at 2.18 Å and 1 Ag at 2.20 Å, where Se had 1 Cu at 2.42 Å, 1 Sn at 2.58 Å, 1 Ag at 2.62 Å and 1 Cd at 2.64 Å, and lies 0.3 Å off the site. At a charge of 0, with one unpaired electron and 63% of the atoms' spin on one Cu and one N, it has 1 Cu at 1.93 Å, 1 Sn at 2.04 Å, 1 Ag at 2.20 Å and 1 Cd at 2.20 Å, where Se had 1 Cu at 2.42 Å, 1 Sn at 2.58 Å, 1 Ag at 2.62 Å and 1 Cd at 2.64 Å, and lies 0.3 Å off the site."]}, "run_times": {"this_property": ["Our DFT code, r²SCAN single point, 2 runs (8 atoms): 13 s (4×4×4 k-mesh) and 39 s (432 k-points) on 4 vCPUs (AMD EPYC).", "Our DFT code, r²SCAN single point with band energies, 2 runs (8 atoms, 245 k-points): 19 s (bands at 150 k-points) and 34 s (bands at 542 k-points) on 16 vCPUs (AMD EPYC).", "Our DFT code, r²SCAN single point with band energies, 2 runs (8 atoms): 13 s (5×5×5 k-mesh, bands at 4 k-points) and 25 s (245 k-points, bands at 3 k-points) on 4 vCPUs (AMD EPYC).", "Our DFT code, HSE06 single point, 2 runs (8 atoms, 75 k-points): 51 to 62 s each on 16 vCPUs (AMD EPYC).", "Our DFT code, HSE06 single point with band energies (8 atoms, 75 k-points, bands at 3 k-points): 1.8 min on 16 vCPUs (AMD EPYC).", "Our DFT code, r²SCAN DFPT permittivity and Born charges with their ground state (8 atoms, 4×4×4 k-mesh): 3.4 min on 16 vCPUs (AMD EPYC).", "Our DFT code, r²SCAN DFPT Γ-point phonons with their ground state (8 atoms, 4×4×4 k-mesh): 12 min on 16 vCPUs (AMD EPYC).", "pydefect, finite-size charge corrections, 10 runs: 2 to 3 s each on 4 vCPUs (AMD EPYC), summing to 21 s.", "Our DFT code, HSE06 single point of the perfect supercell for the step to the valence-band top (48 atoms, 1 k-point): 34 s on 16 vCPUs (Intel Xeon).", "Our DFT code, HSE06 single point with band edges for the step to the valence-band top (8 atoms, 100 k-points): 22 s on 16 vCPUs (Intel Xeon).", "Its runs, timed or not, include those on the perfect crystal, and the semilocal search for the defect's structures."]}}